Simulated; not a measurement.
{"material": "amorphous Be₀.₅Hf₀.₅O₀.₉₁N₀.₃₉ on GaN", "family": "amorphous insulators on GaN and silicon carbide", "design": {"channel": "GaN", "host": "Be", "guest": "Hf", "share": 0.5, "nitrogen": 0.3}, "what": "one periodic stack of amorphous Be₀.₅Hf₀.₅O₀.₉₁N₀.₃₉ and GaN(0001), with two interfaces", "formula": "Be28Ga120Hf28H18N144O57", "method": "Quenched from the melt with the learned potential PET-MAD, and partly relaxed in r²SCAN with the channel's inner planes held. The barriers use this stack's line-up, HSE06 edges for the channel, and dielectric-dependent PBE0 edges for the vibrating glass. The channel is two mirrored halves, whose backs are capped with hydrogen and face each other across a gap.", "check_against_measurements": {"summary": "Barriers for holes were compared with 18 photoemission values from three groups, mostly of simple oxides on GaN. A change of insulator within one group's values was 0.63 eV off, against 1.03 eV for predicting no change, but among the metal oxides alone it was hardly better than predicting no change. Barriers for electrons failed the same check (1.6 eV off, no better than no change), and oxynitrides, the interface's own dipole and the other properties are unchecked.", "properties": {"barrier for holes": {"bar": "missed, with an error in a change of 0.63 eV, where 0.5 was allowed and predicting no change gives 1.03", "least_change_taken_as_resolved": "0.65 eV"}}, "failed": {"barrier for electrons": "an error in a change of 1.63 eV, against a bar of 0.50 and 1.60 for predicting no change"}}, "known_limit": "Against 12 measured cases on GaN and SiC, ten of this method's conduction edges were within about 0.8 eV, as often high as low. MgO's was about 3 eV too low, and that of an oxide of Al and Ti 1.5 eV too high. So a change in the barrier for electrons between insulators was no better than predicting none.", "caveats": ["By our own rule, a cell is partly crystallised if its cations' strongest Bragg peak is over half a perfect crystal's. Glassy ones have 0.15 to 0.4 of it, and some lie between.", "The hybrid's gaps of these glasses can miss those of real films by about 2 eV either way. Silica's is 9.9 eV against a measured 8.9 (Afanas'ev and Stesmans, 2000), and MgO's barriers on GaN are 2.3 eV for holes and 0.1 for electrons, against a measured 1.2 and 2.8 (Supardan and colleagues, 2019)."], "against_photoemission": "This very pair wasn't compared. In the check's HfO₂ on GaN, the barrier for holes is 0.31 eV above the median of 2 series of measurements (whose values span 1.3 eV). Nitrogen moves the valence edge, and this design may miss by another amount.", "quench_ps": 14.4, "partly_crystallised": false, "strongest_bragg_peak_of_the_cations": 0.204, "barriers_ev": {"electrons": 1.335, "holes": 0.304}, "r2scan_gap_at_one_k_point_ev": 1.8, "largest_force_left_ev_angstrom": 0.136, "structure_from_learned_potential": {"lattice_angstrom": [[9.567, 5.524, 0.0], [-9.567, 5.524, 0.0], [0.0, 0.0, 45.304]], "sites_fractional": [["Ga", 0.9995, 0.5003, 0.6183], ["Ga", 0.1687, 0.8346, 0.619], ["Ga", 0.9987, 0.9987, 0.6201], ["Ga", 0.1671, 0.3344, 0.6186], ["Ga", 0.3328, 0.6698, 0.6207], ["Ga", 0.3321, 0.1702, 0.6202], ["Ga", 0.4998, 0.4992, 0.6186], ["Ga", 0.6677, 0.8352, 0.6198], ["Ga", 0.4979, 0.9969, 0.6179], ["Ga", 0.6657, 0.3322, 0.6198], ["Ga", 0.8328, 0.6666, 0.6205], ["Ga", 0.8361, 0.1659, 0.6213], ["N", 0.165, 0.6675, 0.6047], ["N", 0.3334, 0.0039, 0.6056], ["N", 0.1641, 0.1652, 0.6056], ["N", 0.3336, 0.5022, 0.6056], ["N", 0.5009, 0.8323, 0.605], ["N", 0.4999, 0.3327, 0.6051], ["N", 0.6669, 0.6675, 0.6054], ["N", 0.8344, 0.0005, 0.6056], ["N", 0.6681, 0.1652, 0.6059], ["N", 0.832, 0.4992, 0.6053], ["N", 0.0007, 0.8336, 0.6057], ["N", 0.9992, 0.3328, 0.6055], ["Ga", 0.1667, 0.6669, 0.5619], ["Ga", 0.3332, 0.0008, 0.5621], ["Ga", 0.1662, 0.166, 0.5622], ["Ga", 0.3336, 0.5008, 0.5623], ["Ga", 0.5002, 0.8326, 0.562], ["Ga", 0.5, 0.3331, 0.562], ["Ga", 0.667, 0.667, 0.5623], ["Ga", 0.8335, 0.0001, 0.5624], ["Ga", 0.6675, 0.1668, 0.5624], ["Ga", 0.8331, 0.5001, 0.5622], ["Ga", 1.0, 0.8333, 0.5624], ["Ga", 0.9996, 0.3329, 0.5621], ["N", 0.0, 0.5, 0.5479], ["N", 0.1667, 0.8333, 0.5479], ["N", 0.0, 0.0, 0.5479], ["N", 0.1667, 0.3333, 0.5479], ["N", 0.3333, 0.6667, 0.5479], ["N", 0.3333, 0.1667, 0.5479], ["N", 0.5, 0.5, 0.5479], ["N", 0.6667, 0.8333, 0.5479], ["N", 0.5, 0.0, 0.5479], ["N", 0.6667, 0.3333, 0.5479], ["N", 0.8333, 0.6667, 0.5479], ["N", 0.8333, 0.1667, 0.5479], ["Ga", 0.0, 0.5, 0.5047], ["Ga", 0.1667, 0.8333, 0.5047], ["Ga", 0.0, 0.0, 0.5047], ["Ga", 0.1667, 0.3333, 0.5047], ["Ga", 0.3333, 0.6667, 0.5047], ["Ga", 0.3333, 0.1667, 0.5047], ["Ga", 0.5, 0.5, 0.5047], ["Ga", 0.6667, 0.8333, 0.5047], ["Ga", 0.5, 0.0, 0.5047], ["Ga", 0.6667, 0.3333, 0.5047], ["Ga", 0.8333, 0.6667, 0.5047], ["Ga", 0.8333, 0.1667, 0.5047], ["N", 0.1667, 0.6667, 0.4905], ["N", 0.3333, 1.0, 0.4905], ["N", 0.1667, 0.1667, 0.4905], ["N", 0.3333, 0.5, 0.4905], ["N", 0.5, 0.8333, 0.4905], ["N", 0.5, 0.3333, 0.4905], ["N", 0.6667, 0.6667, 0.4905], ["N", 0.8333, 1.0, 0.4905], ["N", 0.6667, 0.1667, 0.4905], ["N", 0.8333, 0.5, 0.4905], ["N", 0.0, 0.8333, 0.4905], ["N", 1.0, 0.3333, 0.4905], ["Ga", 0.1667, 0.6667, 0.4473], ["Ga", 0.3333, 1.0, 0.4473], ["Ga", 0.1667, 0.1667, 0.4473], ["Ga", 0.3333, 0.5, 0.4473], ["Ga", 0.5, 0.8333, 0.4473], ["Ga", 0.5, 0.3333, 0.4473], ["Ga", 0.6667, 0.6667, 0.4473], ["Ga", 0.8333, 1.0, 0.4473], ["Ga", 0.6667, 0.1667, 0.4473], ["Ga", 0.8333, 0.5, 0.4473], ["Ga", 0.0, 0.8333, 0.4473], ["Ga", 1.0, 0.3333, 0.4473], ["N", 0.0, 0.5, 0.4332], ["N", 0.1667, 0.8333, 0.4332], ["N", 0.0, 0.0, 0.4332], ["N", 0.1667, 0.3333, 0.4332], ["N", 0.3333, 0.6667, 0.4332], ["N", 0.3333, 0.1667, 0.4332], ["N", 0.5, 0.5, 0.4332], ["N", 0.6667, 0.8333, 0.4332], ["N", 0.5, 0.0, 0.4332], ["N", 0.6667, 0.3333, 0.4332], ["N", 0.8333, 0.6667, 0.4332], ["N", 0.8333, 0.1667, 0.4332], ["Ga", 0.0, 0.5, 0.39], ["Ga", 0.1667, 0.8333, 0.39], ["Ga", 0.0, 0.0, 0.39], ["Ga", 0.1667, 0.3333, 0.39], ["Ga", 0.3333, 0.6667, 0.39], ["Ga", 0.3333, 0.1667, 0.39], ["Ga", 0.5, 0.5, 0.39], ["Ga", 0.6667, 0.8333, 0.39], ["Ga", 0.5, 0.0, 0.39], ["Ga", 0.6667, 0.3333, 0.39], ["Ga", 0.8333, 0.6667, 0.39], ["Ga", 0.8333, 0.1667, 0.39], ["N", 0.1667, 0.6667, 0.3759], ["N", 0.3333, 1.0, 0.3759], ["N", 0.1667, 0.1667, 0.3759], ["N", 0.3333, 0.5, 0.3759], ["N", 0.5, 0.8333, 0.3759], ["N", 0.5, 0.3333, 0.3759], ["N", 0.6667, 0.6667, 0.3759], ["N", 0.8333, 1.0, 0.3759], ["N", 0.6667, 0.1667, 0.3759], ["N", 0.8333, 0.5, 0.3759], ["N", 0.0, 0.8333, 0.3759], ["N", 1.0, 0.3333, 0.3759], ["H", 0.3333, 1.0, 0.3534], ["H", 0.1667, 0.1667, 0.3534], ["H", 0.3333, 0.5, 0.3534], ["H", 0.5, 0.8333, 0.3534], ["H", 0.6667, 0.6667, 0.3534], ["H", 0.6667, 0.1667, 0.3534], ["H", 0.8333, 0.5, 0.3534], ["H", 0.0, 0.8333, 0.3534], ["H", 1.0, 0.3333, 0.3534], ["Ga", 0.0006, 0.4977, 0.0018], ["Ga", 0.1731, 0.8364, 0.0016], ["Ga", 0.0003, 0.9989, 0.002], ["Ga", 0.1695, 0.3384, 0.9986], ["Ga", 0.3351, 0.6657, 0.9987], ["Ga", 0.335, 0.1683, 0.0022], ["Ga", 0.499, 0.5005, 0.9997], ["Ga", 0.6675, 0.8287, 0.9996], ["Ga", 0.5066, 0.0025, 0.9989], ["Ga", 0.6659, 0.3319, 0.0007], ["Ga", 0.8381, 0.6621, 0.0006], ["Ga", 0.8334, 0.1678, 0.9989], ["N", 0.1692, 0.6658, 0.0139], ["N", 0.339, 0.0023, 0.0142], ["N", 0.1679, 0.1706, 0.0141], ["N", 0.3335, 0.5012, 0.0141], ["N", 0.5015, 0.832, 0.013], ["N", 0.4996, 0.336, 0.0147], ["N", 0.6699, 0.6637, 0.0139], ["N", 0.8306, 0.9996, 0.0135], ["N", 0.6694, 0.1669, 0.0145], ["N", 0.8345, 0.4958, 0.0151], ["N", 0.0038, 0.8323, 0.0149], ["N", 0.0007, 0.3308, 0.0136], ["Ga", 0.1675, 0.6664, 0.0574], ["Ga", 0.3346, 0.0004, 0.0576], ["Ga", 0.167, 0.1679, 0.0574], ["Ga", 0.3333, 0.5001, 0.0572], ["Ga", 0.5002, 0.8331, 0.0567], ["Ga", 0.5003, 0.3344, 0.0576], ["Ga", 0.6669, 0.6661, 0.0572], ["Ga", 0.8323, 0.0001, 0.0571], ["Ga", 0.6673, 0.1666, 0.0573], ["Ga", 0.8332, 0.4994, 0.0579], ["Ga", 0.0003, 0.8329, 0.0578], ["Ga", 0.0, 0.3323, 0.0572], ["N", 0.0, 0.5, 0.0715], ["N", 0.1667, 0.8333, 0.0715], ["N", 0.0, 0.0, 0.0715], ["N", 0.1667, 0.3333, 0.0715], ["N", 0.3333, 0.6667, 0.0715], ["N", 0.3333, 0.1667, 0.0715], ["N", 0.5, 0.5, 0.0715], ["N", 0.6667, 0.8333, 0.0715], ["N", 0.5, 0.0, 0.0715], ["N", 0.6667, 0.3333, 0.0715], ["N", 0.8333, 0.6667, 0.0715], ["N", 0.8333, 0.1667, 0.0715], ["Ga", 0.0, 0.5, 0.1147], ["Ga", 0.1667, 0.8333, 0.1147], ["Ga", 0.0, 0.0, 0.1147], ["Ga", 0.1667, 0.3333, 0.1147], ["Ga", 0.3333, 0.6667, 0.1147], ["Ga", 0.3333, 0.1667, 0.1147], ["Ga", 0.5, 0.5, 0.1147], ["Ga", 0.6667, 0.8333, 0.1147], ["Ga", 0.5, 0.0, 0.1147], ["Ga", 0.6667, 0.3333, 0.1147], ["Ga", 0.8333, 0.6667, 0.1147], ["Ga", 0.8333, 0.1667, 0.1147], ["N", 0.1667, 0.6667, 0.1288], ["N", 0.3333, 1.0, 0.1288], ["N", 0.1667, 0.1667, 0.1288], ["N", 0.3333, 0.5, 0.1288], ["N", 0.5, 0.8333, 0.1288], ["N", 0.5, 0.3333, 0.1288], ["N", 0.6667, 0.6667, 0.1288], ["N", 0.8333, 1.0, 0.1288], ["N", 0.6667, 0.1667, 0.1288], ["N", 0.8333, 0.5, 0.1288], ["N", 0.0, 0.8333, 0.1288], ["N", 1.0, 0.3333, 0.1288], ["Ga", 0.1667, 0.6667, 0.172], ["Ga", 0.3333, 1.0, 0.172], ["Ga", 0.1667, 0.1667, 0.172], ["Ga", 0.3333, 0.5, 0.172], ["Ga", 0.5, 0.8333, 0.172], ["Ga", 0.5, 0.3333, 0.172], ["Ga", 0.6667, 0.6667, 0.172], ["Ga", 0.8333, 1.0, 0.172], ["Ga", 0.6667, 0.1667, 0.172], ["Ga", 0.8333, 0.5, 0.172], ["Ga", 0.0, 0.8333, 0.172], ["Ga", 1.0, 0.3333, 0.172], ["N", 0.0, 0.5, 0.1861], ["N", 0.1667, 0.8333, 0.1861], ["N", 0.0, 0.0, 0.1861], ["N", 0.1667, 0.3333, 0.1861], ["N", 0.3333, 0.6667, 0.1861], ["N", 0.3333, 0.1667, 0.1861], ["N", 0.5, 0.5, 0.1861], ["N", 0.6667, 0.8333, 0.1861], ["N", 0.5, 0.0, 0.1861], ["N", 0.6667, 0.3333, 0.1861], ["N", 0.8333, 0.6667, 0.1861], ["N", 0.8333, 0.1667, 0.1861], ["Ga", 0.0, 0.5, 0.2293], ["Ga", 0.1667, 0.8333, 0.2293], ["Ga", 0.0, 0.0, 0.2293], ["Ga", 0.1667, 0.3333, 0.2293], ["Ga", 0.3333, 0.6667, 0.2293], ["Ga", 0.3333, 0.1667, 0.2293], ["Ga", 0.5, 0.5, 0.2293], ["Ga", 0.6667, 0.8333, 0.2293], ["Ga", 0.5, 0.0, 0.2293], ["Ga", 0.6667, 0.3333, 0.2293], ["Ga", 0.8333, 0.6667, 0.2293], ["Ga", 0.8333, 0.1667, 0.2293], ["N", 0.1667, 0.6667, 0.2434], ["N", 0.3333, 1.0, 0.2434], ["N", 0.1667, 0.1667, 0.2434], ["N", 0.3333, 0.5, 0.2434], ["N", 0.5, 0.8333, 0.2434], ["N", 0.5, 0.3333, 0.2434], ["N", 0.6667, 0.6667, 0.2434], ["N", 0.8333, 1.0, 0.2434], ["N", 0.6667, 0.1667, 0.2434], ["N", 0.8333, 0.5, 0.2434], ["N", 0.0, 0.8333, 0.2434], ["N", 1.0, 0.3333, 0.2434], ["H", 0.3333, 1.0, 0.266], ["H", 0.1667, 0.1667, 0.266], ["H", 0.3333, 0.5, 0.266], ["H", 0.5, 0.8333, 0.266], ["H", 0.6667, 0.6667, 0.266], ["H", 0.6667, 0.1667, 0.266], ["H", 0.8333, 0.5, 0.266], ["H", 0.0, 0.8333, 0.266], ["H", 1.0, 0.3333, 0.266], ["Hf", 0.6401, 0.6636, 0.6844], ["Hf", 0.3181, 0.6431, 0.8789], ["Be", 0.0144, 0.0609, 0.8908], ["O", 0.084, 0.8628, 0.798], ["Hf", 0.8308, 0.7412, 0.8744], ["O", 0.8454, 0.3288, 0.7098], ["O", 0.4528, 0.8475, 0.7643], ["O", 0.6833, 0.8377, 0.6613], ["O", 0.369, 0.0301, 0.7581], ["Hf", 0.741, 0.2723, 0.8719], ["N", 0.5171, 0.1618, 0.7117], ["Hf", 0.0057, 0.3429, 0.9325], ["Hf", 0.2058, 0.1737, 0.8315], ["O", 0.9005, 0.7272, 0.7538], ["O", 0.4053, 0.1876, 0.8083], ["O", 0.5808, 0.806, 0.8025], ["O", 0.0698, 0.4145, 0.8858], ["N", 0.5257, 0.0145, 0.957], ["Hf", 0.6361, 0.6671, 0.8174], ["N", 0.221, 0.183, 0.762], ["O", 0.1877, 0.709, 0.9048], ["Be", 0.5036, 0.0112, 0.8863], ["Hf", 0.8748, 0.0496, 0.8345], ["Be", 0.3913, 0.0067, 0.7235], ["N", 0.6374, 0.3226, 0.9601], ["Be", 0.9699, 0.7601, 0.82], ["O", 0.328, 0.2062, 0.6609], ["Hf", 0.0226, 0.8333, 0.6836], ["O", 0.2012, 0.8259, 0.96], ["N", 0.7814, 0.112, 0.8039], ["Hf", 0.1523, 0.1565, 0.9406], ["Hf", 0.7202, 0.4807, 0.9315], ["Hf", 0.8291, 0.5011, 0.6853], ["N", 0.176, 0.3559, 0.9553], ["O", 0.6426, 0.1427, 0.9094], ["O", 0.9797, 0.7723, 0.9105], ["Hf", 0.855, 0.8307, 0.9378], ["O", 0.9908, 0.9815, 0.6623], ["O", 0.0944, 0.9102, 0.7261], ["O", 0.8182, 0.6409, 0.8073], ["N", 0.5094, 0.4799, 0.7981], ["O", 0.6607, 0.4992, 0.7071], ["O", 0.7828, 0.8435, 0.8426], ["N", 0.0562, 0.1522, 0.8598], ["O", 0.3244, 0.1634, 0.9598], ["Be", 0.1734, 0.4234, 0.7888], ["Be", 0.0262, 0.531, 0.7662], ["N", 0.3068, 0.5552, 0.7713], ["O", 0.3426, 0.6613, 0.9561], ["Be", 0.5901, 0.6507, 0.9422], ["N", 0.6738, 0.634, 0.9133], ["O", 0.8711, 0.4877, 0.7705], ["Be", 0.7346, 0.5048, 0.8285], ["O", 0.3425, 0.8604, 0.7098], ["Hf", 0.6464, 0.142, 0.6799], ["Be", 0.3591, 0.1552, 0.7725], ["Hf", 0.3052, 0.6811, 0.734], ["O", 0.901, 0.4035, 0.8408], ["Be", 0.8492, 0.6092, 0.7753], ["Hf", 0.8544, 0.012, 0.6902], ["O", 0.3657, 0.5256, 0.9064], ["Be", 0.5623, 0.2121, 0.7458], ["O", 0.4383, 0.6114, 0.8413], ["Be", 0.3835, 0.4459, 0.8249], ["O", 0.8327, 0.1919, 0.9559], ["O", 0.0263, 0.0649, 0.8068], ["O", 0.0139, 0.1845, 0.9124], ["O", 0.1677, 0.3318, 0.6599], ["Be", 0.8191, 0.7973, 0.7417], ["Be", 0.1558, 0.5939, 0.6743], ["Hf", 0.1672, 0.8959, 0.883], ["Be", 0.4202, 0.1125, 0.8377], ["O", 0.8372, 0.1667, 0.869], ["N", 0.827, 0.9136, 0.7641], ["Be", 0.2528, 0.2785, 0.6772], ["N", 0.3279, 0.3268, 0.7121], ["O", 0.9906, 0.6576, 0.707], ["Hf", 0.5051, 0.4766, 0.884], ["Be", 0.008, 0.2471, 0.8785], ["N", 0.8607, 0.6536, 0.959], ["Be", 0.3432, 0.5959, 0.6852], ["O", 0.6739, 0.797, 0.9583], ["O", 0.4782, 0.519, 0.9587], ["O", 0.7206, 0.0524, 0.7205], ["N", 0.185, 0.5252, 0.7047], ["N", 0.8399, 0.1587, 0.6639], ["Hf", 0.369, 0.7025, 0.8048], ["Be", 0.178, 0.2049, 0.7266], ["Hf", 0.3831, 0.8398, 0.9326], ["O", 0.8087, 0.8147, 0.7086], ["Hf", 0.4935, 0.317, 0.6898], ["Hf", 0.024, 0.329, 0.6903], ["O", 0.0034, 0.4962, 0.6608], ["Be", 0.2098, 0.9006, 0.8197], ["N", 0.6618, 0.3207, 0.662], ["N", 0.9992, 0.9976, 0.9609], ["N", 0.0265, 0.1675, 0.7122], ["O", 0.3712, 0.3476, 0.8532], ["O", 0.1986, 0.6019, 0.8414], ["O", 0.8348, 0.4301, 0.9057], ["Hf", 0.3749, 0.3924, 0.7579], ["Be", 0.0527, 0.4793, 0.8538], ["Hf", 0.6843, 0.973, 0.7703], ["O", 0.5084, 0.3028, 0.7617], ["O", 0.148, 0.051, 0.9038], ["O", 0.2314, 0.3576, 0.8105], ["O", 0.4712, 0.6553, 0.7077], ["N", 0.8368, 0.6661, 0.6623], ["O", 0.3187, 0.8586, 0.8077], ["Be", 0.6829, 0.1127, 0.9413], ["O", 0.0121, 0.4979, 0.9592], ["Be", 0.3718, 0.9179, 0.7763], ["O", 0.485, 0.9844, 0.6594], ["Hf", 0.483, 0.1706, 0.9356], ["Hf", 0.0403, 0.975, 0.7679], ["Be", 0.5354, 0.3386, 0.798], ["Hf", 0.0453, 0.675, 0.9387], ["Hf", 0.8229, 0.3149, 0.7974], ["O", 0.5325, 0.337, 0.9065], ["O", 0.5061, 0.4972, 0.66], ["O", 0.6745, 0.3571, 0.8157], ["N", 0.0053, 0.7666, 0.854], ["Be", 0.341, 0.8467, 0.6734], ["O", 0.0298, 0.4071, 0.7833], ["N", 0.4615, 0.8362, 0.8915], ["O", 0.1855, 0.849, 0.6609], ["Be", 0.3356, 0.5107, 0.9445], ["N", 0.3123, 0.6862, 0.6611], ["O", 0.6897, 0.2007, 0.7602], ["O", 0.8703, 0.9208, 0.8977], ["Be", 0.7704, 0.2064, 0.7315], ["O", 0.3652, 0.9962, 0.9069], ["O", 0.543, 0.1236, 0.8582], ["N", 0.6699, 0.5583, 0.8543], ["N", 0.2562, 0.0157, 0.8465], ["Be", 0.0417, 0.7419, 0.7369], ["O", 0.1341, 0.6782, 0.7543]]}, "structure_after_r2scan": {"lattice_angstrom": [[9.567, 5.524, 0.0], [-9.567, 5.524, 0.0], [0.0, 0.0, 45.304]], "sites_fractional": [["Ga", 0.999, 0.5001, 0.6184], ["Ga", 0.1675, 0.8345, 0.619], ["Ga", 0.9977, 0.9982, 0.6202], ["Ga", 0.1664, 0.3345, 0.6188], ["Ga", 0.3317, 0.6695, 0.6207], ["Ga", 0.3316, 0.1708, 0.6202], ["Ga", 0.4995, 0.4996, 0.6185], ["Ga", 0.6671, 0.8345, 0.6195], ["Ga", 0.4968, 0.9965, 0.6176], ["Ga", 0.6647, 0.332, 0.62], ["Ga", 0.8321, 0.6664, 0.6205], ["Ga", 0.8354, 0.1653, 0.6213], ["N", 0.1641, 0.6675, 0.6046], ["N", 0.3325, 0.004, 0.6056], ["N", 0.1634, 0.1653, 0.6057], ["N", 0.3328, 0.5019, 0.6056], ["N", 0.5003, 0.8322, 0.6048], ["N", 0.4992, 0.3328, 0.605], ["N", 0.6666, 0.6675, 0.6052], ["N", 0.8339, 0.0, 0.6055], ["N", 0.6672, 0.1649, 0.6059], ["N", 0.8314, 0.4987, 0.6053], ["N", 1.0, 0.8338, 0.6056], ["N", 0.9989, 0.3328, 0.6055], ["Ga", 0.1665, 0.6668, 0.562], ["Ga", 0.3331, 0.0009, 0.5622], ["Ga", 0.1661, 0.1661, 0.5624], ["Ga", 0.3334, 0.5008, 0.5624], ["Ga", 0.5002, 0.8326, 0.5621], ["Ga", 0.5001, 0.3331, 0.5621], ["Ga", 0.667, 0.6671, 0.5623], ["Ga", 0.8335, 0.0002, 0.5625], ["Ga", 0.6675, 0.1668, 0.5626], ["Ga", 0.833, 0.5, 0.5623], ["Ga", 0.9998, 0.8333, 0.5625], ["Ga", 0.9995, 0.3329, 0.5623], ["N", 0.0, 0.5, 0.5479], ["N", 0.1667, 0.8333, 0.5479], ["N", 0.0, 0.0, 0.5479], ["N", 0.1667, 0.3333, 0.5479], ["N", 0.3333, 0.6667, 0.5479], ["N", 0.3333, 0.1667, 0.5479], ["N", 0.5, 0.5, 0.5479], ["N", 0.6667, 0.8333, 0.5479], ["N", 0.5, 0.0, 0.5479], ["N", 0.6667, 0.3333, 0.5479], ["N", 0.8333, 0.6667, 0.5479], ["N", 0.8333, 0.1667, 0.5479], ["Ga", 0.0, 0.5, 0.5047], ["Ga", 0.1667, 0.8333, 0.5047], ["Ga", 0.0, 0.0, 0.5047], ["Ga", 0.1667, 0.3333, 0.5047], ["Ga", 0.3333, 0.6667, 0.5047], ["Ga", 0.3333, 0.1667, 0.5047], ["Ga", 0.5, 0.5, 0.5047], ["Ga", 0.6667, 0.8333, 0.5047], ["Ga", 0.5, 0.0, 0.5047], ["Ga", 0.6667, 0.3333, 0.5047], ["Ga", 0.8333, 0.6667, 0.5047], ["Ga", 0.8333, 0.1667, 0.5047], ["N", 0.1667, 0.6667, 0.4905], ["N", 0.3333, 1.0, 0.4905], ["N", 0.1667, 0.1667, 0.4905], ["N", 0.3333, 0.5, 0.4905], ["N", 0.5, 0.8333, 0.4905], ["N", 0.5, 0.3333, 0.4905], ["N", 0.6667, 0.6667, 0.4905], ["N", 0.8333, 1.0, 0.4905], ["N", 0.6667, 0.1667, 0.4905], ["N", 0.8333, 0.5, 0.4905], ["N", 0.0, 0.8333, 0.4905], ["N", 1.0, 0.3333, 0.4905], ["Ga", 0.1667, 0.6667, 0.4473], ["Ga", 0.3333, 1.0, 0.4473], ["Ga", 0.1667, 0.1667, 0.4473], ["Ga", 0.3333, 0.5, 0.4473], ["Ga", 0.5, 0.8333, 0.4473], ["Ga", 0.5, 0.3333, 0.4473], ["Ga", 0.6667, 0.6667, 0.4473], ["Ga", 0.8333, 1.0, 0.4473], ["Ga", 0.6667, 0.1667, 0.4473], ["Ga", 0.8333, 0.5, 0.4473], ["Ga", 0.0, 0.8333, 0.4473], ["Ga", 1.0, 0.3333, 0.4473], ["N", 0.0, 0.5, 0.4332], ["N", 0.1667, 0.8333, 0.4332], ["N", 0.0, 0.0, 0.4332], ["N", 0.1667, 0.3333, 0.4332], ["N", 0.3333, 0.6667, 0.4332], ["N", 0.3333, 0.1667, 0.4332], ["N", 0.5, 0.5, 0.4332], ["N", 0.6667, 0.8333, 0.4332], ["N", 0.5, 0.0, 0.4332], ["N", 0.6667, 0.3333, 0.4332], ["N", 0.8333, 0.6667, 0.4332], ["N", 0.8333, 0.1667, 0.4332], ["Ga", 0.0, 0.5, 0.39], ["Ga", 0.1667, 0.8333, 0.39], ["Ga", 0.0, 0.0, 0.39], ["Ga", 0.1667, 0.3333, 0.39], ["Ga", 0.3333, 0.6667, 0.39], ["Ga", 0.3333, 0.1667, 0.39], ["Ga", 0.5, 0.5, 0.39], ["Ga", 0.6667, 0.8333, 0.39], ["Ga", 0.5, 0.0, 0.39], ["Ga", 0.6667, 0.3333, 0.39], ["Ga", 0.8333, 0.6667, 0.39], ["Ga", 0.8333, 0.1667, 0.39], ["N", 0.1667, 0.6667, 0.3759], ["N", 0.3333, 1.0, 0.3759], ["N", 0.1667, 0.1667, 0.3759], ["N", 0.3333, 0.5, 0.3759], ["N", 0.5, 0.8333, 0.3759], ["N", 0.5, 0.3333, 0.3759], ["N", 0.6667, 0.6667, 0.3759], ["N", 0.8333, 1.0, 0.3759], ["N", 0.6667, 0.1667, 0.3759], ["N", 0.8333, 0.5, 0.3759], ["N", 0.0, 0.8333, 0.3759], ["N", 1.0, 0.3333, 0.3759], ["H", 0.3333, 1.0, 0.3534], ["H", 0.1667, 0.1667, 0.3534], ["H", 0.3333, 0.5, 0.3534], ["H", 0.5, 0.8333, 0.3534], ["H", 0.6667, 0.6667, 0.3534], ["H", 0.6667, 0.1667, 0.3534], ["H", 0.8333, 0.5, 0.3534], ["H", 0.0, 0.8333, 0.3534], ["H", 1.0, 0.3333, 0.3534], ["Ga", 0.0004, 0.4982, 0.0015], ["Ga", 0.1734, 0.8375, 0.0015], ["Ga", 0.9996, 0.9995, 0.0014], ["Ga", 0.1686, 0.3399, 0.9979], ["Ga", 0.3348, 0.6663, 0.9984], ["Ga", 0.3344, 0.1693, 0.0014], ["Ga", 0.498, 0.5008, 0.9994], ["Ga", 0.6666, 0.8283, 0.9992], ["Ga", 0.5062, 0.0031, 0.9984], ["Ga", 0.6646, 0.3322, 0.0001], ["Ga", 0.838, 0.6625, 0.0003], ["Ga", 0.8325, 0.1681, 0.9985], ["N", 0.169, 0.6665, 0.0139], ["N", 0.339, 0.0039, 0.014], ["N", 0.1676, 0.1714, 0.0138], ["N", 0.3329, 0.502, 0.0141], ["N", 0.5011, 0.8324, 0.0128], ["N", 0.4985, 0.3362, 0.0145], ["N", 0.6694, 0.6638, 0.0139], ["N", 0.8295, 0.9997, 0.0133], ["N", 0.669, 0.1675, 0.0143], ["N", 0.834, 0.4958, 0.015], ["N", 0.004, 0.8333, 0.0147], ["N", 0.9998, 0.3311, 0.0135], ["Ga", 0.1675, 0.6664, 0.0573], ["Ga", 0.3347, 0.0008, 0.0573], ["Ga", 0.1671, 0.1682, 0.0571], ["Ga", 0.3331, 0.5002, 0.057], ["Ga", 0.5001, 0.8332, 0.0565], ["Ga", 0.5001, 0.3344, 0.0574], ["Ga", 0.6669, 0.6661, 0.057], ["Ga", 0.832, 0.0001, 0.0569], ["Ga", 0.6672, 0.1667, 0.0571], ["Ga", 0.8331, 0.4993, 0.0576], ["Ga", 0.0004, 0.833, 0.0576], ["Ga", 0.9999, 0.3323, 0.057], ["N", 0.0, 0.5, 0.0715], ["N", 0.1667, 0.8333, 0.0715], ["N", 0.0, 0.0, 0.0715], ["N", 0.1667, 0.3333, 0.0715], ["N", 0.3333, 0.6667, 0.0715], ["N", 0.3333, 0.1667, 0.0715], ["N", 0.5, 0.5, 0.0715], ["N", 0.6667, 0.8333, 0.0715], ["N", 0.5, 0.0, 0.0715], ["N", 0.6667, 0.3333, 0.0715], ["N", 0.8333, 0.6667, 0.0715], ["N", 0.8333, 0.1667, 0.0715], ["Ga", 0.0, 0.5, 0.1147], ["Ga", 0.1667, 0.8333, 0.1147], ["Ga", 0.0, 0.0, 0.1147], ["Ga", 0.1667, 0.3333, 0.1147], ["Ga", 0.3333, 0.6667, 0.1147], ["Ga", 0.3333, 0.1667, 0.1147], ["Ga", 0.5, 0.5, 0.1147], ["Ga", 0.6667, 0.8333, 0.1147], ["Ga", 0.5, 0.0, 0.1147], ["Ga", 0.6667, 0.3333, 0.1147], ["Ga", 0.8333, 0.6667, 0.1147], ["Ga", 0.8333, 0.1667, 0.1147], ["N", 0.1667, 0.6667, 0.1288], ["N", 0.3333, 1.0, 0.1288], ["N", 0.1667, 0.1667, 0.1288], ["N", 0.3333, 0.5, 0.1288], ["N", 0.5, 0.8333, 0.1288], ["N", 0.5, 0.3333, 0.1288], ["N", 0.6667, 0.6667, 0.1288], ["N", 0.8333, 1.0, 0.1288], ["N", 0.6667, 0.1667, 0.1288], ["N", 0.8333, 0.5, 0.1288], ["N", 0.0, 0.8333, 0.1288], ["N", 1.0, 0.3333, 0.1288], ["Ga", 0.1667, 0.6667, 0.172], ["Ga", 0.3333, 1.0, 0.172], ["Ga", 0.1667, 0.1667, 0.172], ["Ga", 0.3333, 0.5, 0.172], ["Ga", 0.5, 0.8333, 0.172], ["Ga", 0.5, 0.3333, 0.172], ["Ga", 0.6667, 0.6667, 0.172], ["Ga", 0.8333, 1.0, 0.172], ["Ga", 0.6667, 0.1667, 0.172], ["Ga", 0.8333, 0.5, 0.172], ["Ga", 0.0, 0.8333, 0.172], ["Ga", 1.0, 0.3333, 0.172], ["N", 0.0, 0.5, 0.1861], ["N", 0.1667, 0.8333, 0.1861], ["N", 0.0, 0.0, 0.1861], ["N", 0.1667, 0.3333, 0.1861], ["N", 0.3333, 0.6667, 0.1861], ["N", 0.3333, 0.1667, 0.1861], ["N", 0.5, 0.5, 0.1861], ["N", 0.6667, 0.8333, 0.1861], ["N", 0.5, 0.0, 0.1861], ["N", 0.6667, 0.3333, 0.1861], ["N", 0.8333, 0.6667, 0.1861], ["N", 0.8333, 0.1667, 0.1861], ["Ga", 0.0, 0.5, 0.2293], ["Ga", 0.1667, 0.8333, 0.2293], ["Ga", 0.0, 0.0, 0.2293], ["Ga", 0.1667, 0.3333, 0.2293], ["Ga", 0.3333, 0.6667, 0.2293], ["Ga", 0.3333, 0.1667, 0.2293], ["Ga", 0.5, 0.5, 0.2293], ["Ga", 0.6667, 0.8333, 0.2293], ["Ga", 0.5, 0.0, 0.2293], ["Ga", 0.6667, 0.3333, 0.2293], ["Ga", 0.8333, 0.6667, 0.2293], ["Ga", 0.8333, 0.1667, 0.2293], ["N", 0.1667, 0.6667, 0.2434], ["N", 0.3333, 1.0, 0.2434], ["N", 0.1667, 0.1667, 0.2434], ["N", 0.3333, 0.5, 0.2434], ["N", 0.5, 0.8333, 0.2434], ["N", 0.5, 0.3333, 0.2434], ["N", 0.6667, 0.6667, 0.2434], ["N", 0.8333, 1.0, 0.2434], ["N", 0.6667, 0.1667, 0.2434], ["N", 0.8333, 0.5, 0.2434], ["N", 0.0, 0.8333, 0.2434], ["N", 1.0, 0.3333, 0.2434], ["H", 0.3333, 1.0, 0.266], ["H", 0.1667, 0.1667, 0.266], ["H", 0.3333, 0.5, 0.266], ["H", 0.5, 0.8333, 0.266], ["H", 0.6667, 0.6667, 0.266], ["H", 0.6667, 0.1667, 0.266], ["H", 0.8333, 0.5, 0.266], ["H", 0.0, 0.8333, 0.266], ["H", 1.0, 0.3333, 0.266], ["Hf", 0.6358, 0.663, 0.6847], ["Hf", 0.3144, 0.6381, 0.8783], ["Be", 0.013, 0.0635, 0.8905], ["O", 0.0803, 0.8627, 0.7977], ["Hf", 0.8313, 0.7409, 0.874], ["O", 0.841, 0.3263, 0.7097], ["O", 0.4491, 0.8482, 0.7644], ["O", 0.6808, 0.8345, 0.6608], ["O", 0.3706, 0.033, 0.7579], ["Hf", 0.7372, 0.2704, 0.8716], ["N", 0.5168, 0.1621, 0.7118], ["Hf", 0.999, 0.3438, 0.9314], ["Hf", 0.2037, 0.1755, 0.8311], ["O", 0.8969, 0.7271, 0.7536], ["O", 0.4024, 0.1868, 0.8084], ["O", 0.5795, 0.8105, 0.8031], ["O", 0.0717, 0.4172, 0.8848], ["N", 0.5232, 0.0148, 0.9565], ["Hf", 0.6338, 0.6698, 0.817], ["N", 0.2177, 0.181, 0.7619], ["O", 0.1875, 0.7046, 0.9054], ["Be", 0.5014, 0.0095, 0.8857], ["Hf", 0.8723, 0.0489, 0.8344], ["Be", 0.3899, 0.0068, 0.7234], ["N", 0.6336, 0.3224, 0.9598], ["Be", 0.9665, 0.7605, 0.8196], ["O", 0.3284, 0.2095, 0.6607], ["Hf", 0.0206, 0.833, 0.684], ["O", 0.2024, 0.8275, 0.9601], ["N", 0.7828, 0.1146, 0.8035], ["Hf", 0.1491, 0.1582, 0.9401], ["Hf", 0.724, 0.4808, 0.9315], ["Hf", 0.8265, 0.5013, 0.6858], ["N", 0.1728, 0.3569, 0.9548], ["O", 0.6405, 0.1395, 0.909], ["O", 0.9804, 0.7725, 0.9104], ["Hf", 0.8535, 0.8305, 0.9372], ["O", 0.9875, 0.9792, 0.662], ["O", 0.0942, 0.9095, 0.7264], ["O", 0.8161, 0.6415, 0.8072], ["N", 0.5088, 0.4811, 0.7981], ["O", 0.6583, 0.4998, 0.707], ["O", 0.786, 0.8425, 0.8418], ["N", 0.0545, 0.1539, 0.8595], ["O", 0.3221, 0.1647, 0.959], ["Be", 0.1724, 0.4276, 0.7892], ["Be", 0.0228, 0.5317, 0.7664], ["N", 0.3061, 0.5586, 0.7716], ["O", 0.3429, 0.6617, 0.9561], ["Be", 0.5887, 0.6481, 0.9421], ["N", 0.6739, 0.6324, 0.9134], ["O", 0.8678, 0.4884, 0.77], ["Be", 0.7312, 0.5049, 0.8281], ["O", 0.3415, 0.8612, 0.7094], ["Hf", 0.6447, 0.1408, 0.6798], ["Be", 0.3562, 0.1556, 0.7725], ["Hf", 0.3015, 0.6813, 0.734], ["O", 0.8969, 0.4066, 0.8413], ["Be", 0.8445, 0.6088, 0.7752], ["Hf", 0.8523, 0.0113, 0.6905], ["O", 0.3653, 0.5249, 0.9066], ["Be", 0.5545, 0.2071, 0.7466], ["O", 0.4358, 0.6117, 0.8411], ["Be", 0.3824, 0.4479, 0.8248], ["O", 0.83, 0.1921, 0.9558], ["O", 0.0235, 0.0647, 0.8068], ["O", 0.0117, 0.1867, 0.912], ["O", 0.166, 0.3329, 0.66], ["Be", 0.8153, 0.7959, 0.7416], ["Be", 0.1528, 0.5945, 0.6744], ["Hf", 0.1676, 0.8999, 0.8827], ["Be", 0.4182, 0.1117, 0.8373], ["O", 0.8368, 0.1694, 0.8684], ["N", 0.8208, 0.912, 0.7636], ["Be", 0.2527, 0.2808, 0.6772], ["N", 0.3255, 0.3277, 0.712], ["O", 0.9896, 0.6576, 0.707], ["Hf", 0.5052, 0.4744, 0.8839], ["Be", 0.0067, 0.2489, 0.8779], ["N", 0.8623, 0.655, 0.9589], ["Be", 0.339, 0.5962, 0.6856], ["O", 0.6725, 0.7951, 0.9582], ["O", 0.4758, 0.5175, 0.9586], ["O", 0.7158, 0.0523, 0.7202], ["N", 0.1823, 0.5269, 0.7046], ["N", 0.8382, 0.157, 0.6637], ["Hf", 0.367, 0.7062, 0.8049], ["Be", 0.1758, 0.2047, 0.7265], ["Hf", 0.3826, 0.8378, 0.9319], ["O", 0.8082, 0.8139, 0.7083], ["Hf", 0.4915, 0.3171, 0.6903], ["Hf", 0.0221, 0.33, 0.6908], ["O", 0.0016, 0.4953, 0.6606], ["Be", 0.2045, 0.8992, 0.8197], ["N", 0.6594, 0.3197, 0.6621], ["N", 0.9967, 0.9987, 0.9605], ["N", 0.0246, 0.1668, 0.7118], ["O", 0.3694, 0.3495, 0.8532], ["O", 0.1951, 0.6033, 0.8411], ["O", 0.8402, 0.4227, 0.9075], ["Hf", 0.3701, 0.3914, 0.7584], ["Be", 0.0491, 0.4832, 0.8539], ["Hf", 0.6811, 0.9747, 0.7703], ["O", 0.5037, 0.3024, 0.7618], ["O", 0.1477, 0.0548, 0.9034], ["O", 0.2319, 0.3583, 0.8096], ["O", 0.4677, 0.6555, 0.7077], ["N", 0.8364, 0.665, 0.6621], ["O", 0.3151, 0.8613, 0.8076], ["Be", 0.6803, 0.1119, 0.9409], ["O", 0.0129, 0.4994, 0.9592], ["Be", 0.3694, 0.9195, 0.7764], ["O", 0.4834, 0.9839, 0.659], ["Hf", 0.4808, 0.1706, 0.9347], ["Hf", 0.0363, 0.9752, 0.7678], ["Be", 0.5327, 0.3388, 0.7982], ["Hf", 0.0477, 0.6774, 0.9386], ["Hf", 0.8209, 0.3163, 0.7972], ["O", 0.5404, 0.3349, 0.9048], ["O", 0.5066, 0.4996, 0.6595], ["O", 0.6711, 0.3566, 0.8156], ["N", 0.0059, 0.7675, 0.8536], ["Be", 0.341, 0.8463, 0.6734], ["O", 0.0284, 0.4097, 0.7836], ["N", 0.4579, 0.8341, 0.8906], ["O", 0.1816, 0.8485, 0.6606], ["Be", 0.3335, 0.5094, 0.9442], ["N", 0.3097, 0.686, 0.6609], ["O", 0.6852, 0.1992, 0.7605], ["O", 0.8709, 0.9214, 0.8975], ["Be", 0.7612, 0.2045, 0.7313], ["O", 0.3639, 0.9959, 0.9065], ["O", 0.5406, 0.1193, 0.8576], ["N", 0.6685, 0.5593, 0.8543], ["N", 0.2536, 0.0163, 0.8464], ["Be", 0.0387, 0.7414, 0.737], ["O", 0.1302, 0.6783, 0.7543]]}, "definitions": "The barrier for holes is the channel's valence edge less the insulator's, and that for electrons is the insulator's conduction edge less the channel's. By our own rule, the glass's valence edge passes over one filled level for every 20 anions, which in oxides usually puts it 0.2 to 0.7 eV under the highest, and with nitrogen can put it further. Its conduction edge passes over up to as many empty levels that are spread over fewer than ten atoms.", "run_times": ["r²SCAN and HSE06 on the channel's crystal (4 atoms): 11 s on 16 vCPUs (Intel Xeon).", "melt, quench and vibrations of the glass with PET-MAD, 6 runs (120 atoms): 2,384 to 2,789 s each on 4 vCPUs (AMD EPYC).", "r²SCAN relaxation of the glass in the DFT code, 6 runs (120 atoms): 161 to 2,088 s each on 16 vCPUs (AMD EPYC, Intel Xeon).", "levels of the glass in the DFT code, once with HSE06 and twice with dielectric-dependent PBE0, 6 runs (120 atoms): 482 to 999 s each on 16 vCPUs (AMD EPYC, Intel Xeon).", "melt and quench of the insulator on the channel with PET-MAD, 10 runs (305 atoms): 638 to 2,749 s each on 16 vCPUs (AMD EPYC, Intel Xeon).", "r²SCAN relaxation of the stack in the DFT code, 10 runs (395 atoms): 361 to 945 s each on 16 vCPUs (AMD EPYC, Intel Xeon)."]}